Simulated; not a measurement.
{"formula": "La4N2S3", "space_group": "C2/c", "property": "electric field gradients and quadrupole couplings", "method": {"name": "r²SCAN", "program": "dft", "known_error": "In our tests on 74 crystals, 83 quadrupole couplings of various elements lay typically 10% from the measured ones, and within 25% four times in five, though small ones can be far off."}, "notes": ["The gradients are for atoms at rest. Vzz is the tensor's principal value of largest size. A coupling is the size of eQVzz/h, for the isotope's tabulated quadrupole moment Q (Stone, IAEA, INDC(NDS)-0833, 2021). A site's number counts its element's sites in the structure's order.", "The remaining notes are on the crystal's structure and ground state.", "The gap in r²SCAN is typically 20 to 30% too narrow, by our tests."], "values": {"sites": {"La1": {"Vzz_1e21_V_per_m2": 17.7, "asymmetry": 0.49, "isotope": "139La", "quadrupole_coupling_size_MHz": 88.1, "highest_NQR_line_MHz": 18.4}, "La2": {"Vzz_1e21_V_per_m2": -19.7, "asymmetry": 0.56, "isotope": "139La", "quadrupole_coupling_size_MHz": 98.3, "highest_NQR_line_MHz": 20.4}, "N": {"Vzz_1e21_V_per_m2": 0.71, "asymmetry": 0.69, "Vzz_axis": "at 69° to its shortest bond (to La)", "isotope": "14N", "quadrupole_coupling_size_MHz": 0.352, "highest_NQR_line_MHz": 0.325}, "S1": {"Vzz_1e21_V_per_m2": -1.54, "asymmetry": 0.25, "isotope": "33S", "quadrupole_coupling_size_MHz": 2.59, "highest_NQR_line_MHz": 1.31}, "S2": {"Vzz_1e21_V_per_m2": 2.37, "asymmetry": 0.42, "isotope": "33S", "quadrupole_coupling_size_MHz": 3.98, "highest_NQR_line_MHz": 2.05}}}, "structure": {"cell": {"a": 12.999, "b": 10.131, "c": 6.498, "beta": 90.67}, "sites": [["La", "8f", 0.1226, 0.1774, 0.4675], ["La", "8f", 0.1608, 0.4183, 0.9333], ["N", "8f", 0.2038, 0.3739, 0.5874], ["S", "4e", 0, 0.4021, 0.25], ["S", "8f", 0.1177, 0.1303, 0.972]], "relaxed_in": "r²SCAN", "starting_structure": "a calculated one from the Alexandria database"}, "ground_state": {"method": "r²SCAN", "program": "dft", "energy_above_hull_meV_per_atom": 0, "magnetic_order": "none"}, "notes_on_the_results": {"notes": ["By Löwdin's projections, N's p orbital along the axis of Vzz holds 1.36 electrons, and the two across it 1.37 each on average. These counts move charge from anions to cations, so they compare only between sites with like neighbours, and to about 0.03 electron. In our tests an imbalance of under 0.2 electron followed the gradient poorly."]}, "run_times": {"this_property": ["r²SCAN single point with electric field gradients (18 atoms, 90 k-points): 10 s on 16 vCPUs (AMD EPYC).", "r²SCAN single point (18 atoms, 90 k-points): 13 s on 16 vCPUs (AMD EPYC).", "Together these used 6.1 vCPU-minutes."]}}